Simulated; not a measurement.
{"formula": "CaGdAgF6", "space_group": "P-6", "property": "effective masses", "method": {"name": "r²SCAN without spin–orbit coupling or phonons, as the bare bands' conductivity masses, averaged over each edge's carriers at 300 K", "program": "The DFT code and BoltzTraP2 26.3.1", "known_error": "We have no test on magnets or on bands as narrow as its holes', whose masses depend strongly on the functional, and whose real carriers often hop as small polarons."}, "notes": ["A carrier's mass is the harmonic mean over directions.", "The distance to the next band is the least at one k-point, among the states within 0.1 eV of the edge.", "Spin–orbit coupling on its heavy atoms can change the masses markedly.", "Spin–orbit coupling splits a degenerate valence top, and can make the holes' density-of-states mass lighter.", "The moments are held in their order, which a real crystal may have lost at 300 K. Another order, even of nearly the same energy, can halve or double a heavy mass.", "The remaining notes are on the crystal's structure and ground state.", "The gap of a halide in r²SCAN is typically 25 to 35% too narrow, by our tests.", "r²SCAN can choose the wrong magnetic order, or give one to a crystal that really has none."], "caution": "The crystal's structure or ground state is in some doubt; see the notes after the results.", "values": {"electron_mass_mₑ": 0.73, "electron_masses_by_direction_mₑ": {"in the ab plane": 0.72, "along c": 0.75}, "electron_density_of_states_mass_mₑ": 0.71, "effective_density_of_conduction_states_at_300_K_per_cm3": 1.5e+19, "distance_to_the_next_conduction_band_of_its_spin_eV": 0.49, "hole_mass_mₑ": 19, "hole_masses_by_direction_mₑ": {"in the ab plane": 26, "along c": 13}, "hole_density_of_states_mass_mₑ": 18, "effective_density_of_valence_states_at_300_K_per_cm3": 2e+21, "distance_to_the_next_valence_band_of_its_spin_eV": 0.0}, "structure": {"cell": {"a": 6.147, "c": 3.54}, "sites": [["Ag", "1a", 0, 0, 0], ["Ca", "1d", "1/3", "2/3", 0.5], ["Gd", "1e", "2/3", "1/3", 0], ["F", "3j", 0.0778, 0.4106, 0], ["F", "3k", 0.3941, 0.2976, 0.5]], "relaxed_in": "r²SCAN", "starting_structure": "a calculated one, made by putting other elements into a structure from the Materials Project or the Crystallography Open Database and relaxing it with the learned potential PET-OMat"}, "ground_state": {"method": "r²SCAN", "program": "dft", "energy_above_hull_meV_per_atom": 0, "magnetic_order": "antiferromagnetic", "kind_of_order_is_decided_in_this_method": false}, "notes_on_the_results": {"notes": ["Two bands of one spin meet at the valence top, to within 5 meV.", "The magnetic cell is twice as large as the crystal's primitive cell. That folds the bands, so the next band can be the same one, brought from another wavevector.", "The remaining notes are on the crystal's structure and ground state.", "The crystal's relaxation moved far from the starting structure.", "The crystal's relaxation began in space group P3 with 9 atoms in the primitive cell, and ended within 0.03 Å of the higher symmetry of space group P-6.", "The magnetic order is undecided, since the lowest states are too close to rank with confidence."]}, "run_times": {"this_property": ["r²SCAN single point with band energies, 5 runs (18 atoms, 180 k-points, spin-polarised): from 32 s (bands at 52 k-points) to 1.8 min (bands at 320 k-points) on 16 vCPUs (Intel Xeon), summing to 5.0 min.", "BoltzTraP2, band interpolation and Boltzmann transport (18 atoms, 22 bands, 296 irreducible k-points): 12 s on 4 vCPUs (AMD EPYC).", "Together these used 82 vCPU-minutes."]}}